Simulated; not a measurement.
{"formula": "K3BiPu2S6", "space_group": "C2/m", "property": "band gap", "method": {"name": "HSE06, without phonons or spin–orbit coupling", "program": "dft", "known_error": "We have no test on such magnets, and in our tests on four magnetic dioxides of actinides HSE06 missed the measured gap by 0.3 eV on average."}, "notes": ["Whether the gap is direct is judged in the zone of the magnetic cell, which is 4 times as large as the crystal's primitive cell and folds its bands.", "Spin–orbit coupling, which is left out, splits a partly filled f shell, and may change this gap markedly.", "The remaining notes are on the crystal's structure and ground state.", "A partly filled 5f shell has several states in r²SCAN, and a calculation can end in one that is up to 0.1 eV per atom above the lowest, with another gap and another ranking of the magnetic orders.", "r²SCAN puts the filled 5f levels of plutonium too high and the empty ones too low, so the real gap may be much wider than r²SCAN's.", "r²SCAN+rVV10 can choose the wrong magnetic order, or give one to a crystal that really has none."], "caution": "The crystal's structure or ground state is in some doubt; see the notes after the results.", "values": {"band_gap_eV": 2.88, "gap_type": "direct", "least_direct_gap_eV": 2.88, "band_gap_with_spin_orbit_eV": null}, "structure": {"cell": {"a": 7.166, "b": 12.408, "c": 7.625, "beta": 108.28}, "sites": [["K", "2a", 0, 0, 0], ["K", "4g", 0, 0.3353, 0], ["Bi", "2d", 0, 0.5, 0.5], ["Pu", "4h", 0, 0.1669, 0.5], ["S", "4i", 0.2332, 0, 0.7082], ["S", "8j", 0.2377, 0.3318, 0.7089]], "relaxed_in": "r²SCAN+rVV10", "starting_structure": "a calculated one from the Alexandria database"}, "ground_state": {"method": "r²SCAN+rVV10", "program": "dft", "energy_above_hull_meV_per_atom": 0, "band_gap_eV": 0.85, "band_gap_with_spin_orbit_eV": 0.67, "magnetic_order": "antiferromagnetic"}, "notes_on_the_results": {"notes": ["HSE06 with spin–orbit coupling isn't set up here for magnets. The change that the coupling makes in r²SCAN+rVV10 would leave a gap of 2.69 eV, but what it does to this partly filled shell there needn't hold in HSE06.", "The remaining notes are on the crystal's structure and ground state.", "The ground state's moments on plutonium are the spins alone, without the orbital moments that spin–orbit coupling brings. The real moments on plutonium, and their order, may be quite different, or they may vanish.", "In its magnetic order, a distortion shifts atoms by up to 0.02 Å, which is averaged out in the structure that is given.", "The ground state's band edges weren't searched for again with spin–orbit coupling, so its gap with that may be too wide."]}, "run_times": {"this_property": ["HSE06 single point with band energies, 2 runs (48 atoms, 4 k-points, bands at 9 k-points, spin-polarised): 1.8 to 2.6 h each on 32 vCPUs (Intel Xeon).", "PBEsol+U single point, 2 runs (48 atoms, 4 k-points, spin-polarised): 16 s to 4.0 min each on 16 vCPUs.", "PBEsol+U search for the lowest filling of the orbitals (48 atoms, 4 k-points, spin-polarised, light settings): 7.7 min on 16 vCPUs (Intel Xeon).", "Together these used 143 vCPU-hours."]}}